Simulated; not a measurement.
{"formula": "InAlP2", "space_group": "P-4m2", "property": "a dopant's or impurity's charge states, levels and formation energy", "of": {"defect": "La on In's site"}, "series": ["Guests on In's site in InAlP2 (P-4m2)", "La on In's site in different crystals"], "results": {"r²SCAN": {"method": {"name": "r²SCAN supercell at one k-point, searched from several starting structures in PBEsol, corrected for its size, and set against HSE06's band edges, with the energies of the states that are stable or nearly so from a larger supercell of 96 atoms", "program": "VASP 6.6.1 for the supercells and the alignment of the band edges, and our DFT code for the host's permittivities, gap in HSE06 and competing phases, with our own scripts for the search, the relaxations and the size correction", "known_error": "As it's run here, against 16 measured levels of s and p elements on a site (12 in Si or Ge), this method was 0.09 eV off on average, or 7% of the gap (34% at worst), where guessing mid-gap is 31% off. That passed our mark. It gave no value for 2 more. The tests of the method as it's run here weren't blind: the calculation, and our rules for which values count, were refined after results on those cases had been seen, though nothing was fitted to them. Formation energies were checked only for 8 interstitial 3d metals in Si, and were 0.43 eV (16%) from measured ones on average, and mostly too low.", "formation_energies": "They are VASP's, all raised by 0.03 eV, which is our DFT code's difference from it on single points at a charge of 0, each with its own elements. That is because VASP's PAW files here are lighter."}, "values": {"host_band_gap_in_HSE06_eV": 2.27, "stable_charges": [0], "transition_levels": [], "formation_energy_with_fermi_level_at_valence_band_top_eV": {"+2": 3.15, "+1": 2.6, "0": 2.27}, "formation_energy_with_fermi_level_in_mid_gap_eV": 2.27, "growth_for_these_energies": {"favours_the_defect": "most", "chemical_potentials_from_elements_at_0_K_eV": {"La": -2.87, "In": 0.0}, "in_equilibrium_with": ["the phases into which the crystal would decompose, in its place", "solid InP from the Materials Project", "solid LaP from the Materials Project"]}}, "bader_charges": {"method": "Bader's partition of r²SCAN's density in our DFT code, on VASP's structures and spins, in units of e. They are usually much smaller than formal charges.", "by_the_cell's_charge": {"0": {"guest": 1.71, "atom_that_it_replaces": 0.97, "nearest_neighbours": [{"element": "P", "count": 4, "mean_charge": -1.77, "in_the_perfect_crystal": -1.59}]}}}, "second_code": {"method": "Our DFT code repeated the stable states in r²SCAN as single points on VASP's structures and spins, with its own PAW files and its own energies of the elements. It then searched each for a lower electronic state, with the spin free and the atoms held. The structures, the band edges, any change in a larger supercell and any hydrogen-like estimate are taken from the first calculation, so those aren't checked.", "formation_energy_from_the_elements_in_mid_gap": {"VASP_eV": -0.62, "dft_eV": -0.59, "difference_as_percent": 5.0}, "search_by_charge": {"0": "It found no state more than 0.05 eV lower."}}}, "HSE06": {"method": {"name": "HSE06 supercell at one k-point, with the atoms relaxed from where r²SCAN left them after a search in PBEsol, and corrected for its size, with r²SCAN's changes of energy in a larger supercell of 96 atoms", "program": "Our DFT code, after the semilocal runs in VASP 6.6.1, with our own scripts for the search, the relaxations and the size correction", "known_error": "As it's run here, against 18 measured levels of s and p elements on a site (13 in Si or Ge), this method was 0.08 eV off on average, or 9% of the gap (36% at worst), and mostly too high, where guessing mid-gap is 32% off. That passed our mark. The tests of the method as it's run here weren't blind: the calculation, and our rules for which values count, were refined after results on those cases had been seen, though nothing was fitted to them."}, "values": {"host_band_gap_eV": 2.27, "stable_charges": [0], "transition_levels": []}}, "DD-RSH-CAM": {"method": {"name": "DD-RSH-CAM supercell at one k-point, with the atoms relaxed from where r²SCAN left them after a search in PBEsol, and corrected for its size, with r²SCAN's changes of energy in a larger supercell of 96 atoms", "program": "Our DFT code, after the semilocal runs in VASP 6.6.1, with our own scripts for the search, the relaxations and the size correction", "known_error": "As it's run here, against 16 measured levels of s and p elements on a site (13 in Si or Ge), this method was 0.10 eV off on average, or 10% of the gap (42% at worst), and mostly too high, where guessing mid-gap is 31% off. That passed our mark. It gave no value for 2 more. The tests of the method as it's run here weren't blind: the calculation, and our rules for which values count, were refined after results on those cases had been seen, though nothing was fitted to them."}, "values": {"host_band_gap_eV": 2.38, "stable_charges": [0], "transition_levels": []}}}, "agreement": "The functionals r²SCAN, HSE06 and DD-RSH-CAM agree that this defect stays neutral, with no donor or acceptor level. These results aren't independent: the hybrids start from r²SCAN's structures and spins, or from each other's, and try no other charge, and r²SCAN takes HSE06's band edges.", "formation_energy_from_the_elements_in_mid_gap": {"about": "The guest comes from its element at 0 K, and any atom that it replaces returns to its own, so no compound limits their chemical potentials. The Fermi level is in the middle of HSE06's gap, and each method has its own lowest charge there. The elements have r²SCAN's structures and magnetic orders in each method, but for weak moments and moves worth under 0.05 eV, and any change that r²SCAN found in a larger supercell is added in each. Unless it's noted otherwise, the r²SCAN and rev-vdW-DF2 values are VASP's, shifted by our DFT code's difference from it on single points in r²SCAN. The HSE06 value comes from the same code and supercells as its levels, with no dispersion forces. The rev-vdW-DF2 value comes from single points in VASP on r²SCAN's structures and spins, at each charge within 0.5 eV of the lowest in r²SCAN. HSE06's and rev-vdW-DF2's formation energies haven't been checked against measurements. HSE06's value rests on elemental La, and a hybrid is poorly suited to a metal with partly filled d bands.", "r²SCAN": {"program": "VASP, shifted towards our DFT code", "charge": 0, "energy_eV": -0.59}, "HSE06": {"program": "our DFT code", "charge": 0, "energy_eV": -0.67, "by_charge_with_fermi_level_at_valence_band_top_eV": {"0": -0.67}}, "rev-vdW-DF2": {"program": "VASP, shifted towards our DFT code", "charge": 0, "energy_eV": -0.47}, "agreement": {"on_the_sign": "they agree", "spread_eV": 0.2, "spread_as_percent_of_the_mean_size": 35}}, "explaining_quantities": {"about": "These are for the first supercell, and the charges that came out stable, except those whose energy is only an estimate. Each functional relaxes from the last one's structure, and stops once it's predicted to gain under 8 meV more (16 in r²SCAN, after its first step), so distances may be a few hundredths of an Å off its own minimum, or still the last one's. One k-point can split bonds that should be equal, by as much as 6% for a soft centre in a narrow gap, and so a splitting of that size doesn't show a real distortion. A guest's move off its site may be false too. Orbitals are Kohn–Sham ones at the supercell's one k-point, which misses the band edges, and count from that functional's own valence-band top with no correction for the cell's charge, so they aren't transition levels. The nearest atoms needn't all be bonded.", "host_band_edges_on_r²SCAN's_structure_with_the_mean_potentials_aligned": {"r²SCAN": {"valence_band_top_eV": 0.0, "conduction_band_bottom_eV": 1.92}, "HSE06": {"valence_band_top_eV": -0.27, "conduction_band_bottom_eV": 2.0}}, "host_static_permittivity_in_r²SCAN_principal_values": [10.9, 10.9, 11.0], "r²SCAN": {"moments_and_shares": "within VASP's atomic spheres", "nearest_atoms_of_the_replaced_atom_Å": {"P": [2.54, 2.54, 2.54, 2.54]}, "by_charge": {"0": {"nearest_atoms_Å": {"P": [2.79, 2.79, 2.81, 2.82]}, "guest_off_its_site_Å": 0.07, "largest_move_of_a_host_atom_Å": 0.3, "the_cell's_moment_μB": 0, "highest_filled_orbital": {"eV": -0.28, "percent_on_the_guest": 12}, "lowest_empty_orbital": {"eV": 2.08, "percent_on_the_guest": 13}}}}, "HSE06": {"moments_and_shares": "Hirshfeld's and Voronoi's, in our DFT code", "nearest_atoms_of_the_replaced_atom_Å": {"P": [2.54, 2.54, 2.54, 2.54]}, "by_charge": {"0": {"nearest_atoms_Å": {"P": [2.77, 2.77, 2.78, 2.79]}, "guest_off_its_site_Å": 0.06, "largest_move_of_a_host_atom_Å": 0.27, "the_cell's_moment_μB": 0, "highest_filled_orbital": {"eV": -0.36, "percent_on_the_guest": 6}, "lowest_empty_orbital": {"eV": 2.46, "percent_on_the_guest": 6}}}}, "DD-RSH-CAM": {"moments_and_shares": "Hirshfeld's and Voronoi's, in our DFT code", "nearest_atoms_of_the_replaced_atom_Å": {"P": [2.54, 2.54, 2.54, 2.54]}, "by_charge": {"0": {"nearest_atoms_Å": {"P": [2.77, 2.77, 2.78, 2.79]}, "guest_off_its_site_Å": 0.06, "largest_move_of_a_host_atom_Å": 0.27, "the_cell's_moment_μB": 0, "highest_filled_orbital": {"eV": -0.36, "percent_on_the_guest": 6}, "lowest_empty_orbital": {"eV": 2.58, "percent_on_the_guest": 6}}}}}, "structure": {"host": {"relaxed_in": "r²SCAN", "relaxed_by": "our DFT code", "cell": {"a": 4.016, "c": 5.694}, "sites": [["In", "1a", 0, 0, 0], ["Al", "1c", 0.5, 0.5, 0.5], ["P", "2g", 0, 0.5, 0.2724]], "starting_structure": "a calculated one, made by putting other elements into a structure from the Materials Project or the Crystallography Open Database and relaxing it with the learned potential PET-OMat"}, "defect_in_r²SCAN": {"supercell_vectors_Å": [[-4.016, -8.033, -5.694], [4.016, -8.033, 5.694], [-8.033, 4.016, 5.694]], "the_16_nearest_atoms_from_the_guest_by_charge_Å": {"0": [["P", 0.02, -2.22, 1.7], ["P", 0.03, 2.22, 1.7], ["P", -2.16, -0.02, -1.8], ["P", 2.18, -0.01, -1.78], ["In", 0.02, 4.01, -0.07], ["In", 0.03, -4.02, -0.06], ["In", -4.02, -0.03, -0.1], ["In", 4.03, 0.02, -0.03], ["Al", -2.02, 2.05, 2.85], ["Al", -2.03, -2.06, 2.86], ["Al", 2.05, -2.07, 2.86], ["Al", 2.06, 2.06, 2.87], ["Al", -2.04, 2.01, -2.98], ["Al", 2.06, 2.02, -2.98], ["Al", -2.03, -2.04, -2.97], ["Al", 2.06, -2.04, -2.97]]}}}, "notes": {"on all the methods": ["Charges from +2 to −2 were calculated, in a supercell of 48 atoms whose images lie 10.6 Å apart. There, at one mean-value k-point, away from Γ, VASP relaxed 29 defect structures with PBEsol, and then, with r²SCAN, the best at each charge that the defect held. A relaxation stops, often at its first step in the second functional, once it is predicted to gain under 4 meV more in the first or 8 meV in the second (16 after its first step), and that gain is counted. One that runs out of steps may have up to 50 meV left. The size correction (after Kumagai and Oba) uses a static permittivity of 10.9 to 11.0 by axis. Of the structures in PBEsol, 8 began from random distortions, at charges of +1 and 0. Where PBEsol left other forms near the best there, the lowest few were relaxed in r²SCAN too. Last, four in PBEsol began from the best structure of a nearby charge. That stage found no clearly lower state that is counted.", "An electron that might trap itself beside it wasn't sought.", "Only the nearest neighbours are listed, so longer bonds may be left out.", "Every value leaves out spin–orbit coupling, which in r²SCAN narrows the host's gap by 0.05 eV (3%).", "The host was relaxed with its symmetry kept. On a coarser k-mesh that both codes took, VASP's gap with the supercell's PAW files differs from our DFT code's in HSE06 by +0.003 eV (+0.1%), and in DD-RSH-CAM by +0.011 eV (+0.5%).", "DD-RSH-CAM's share of exact exchange comes from the electronic permittivity in r²SCAN, and wasn't made self-consistent. Fitted to the screening in the random-phase approximation on r²SCAN's bands, its inverse range is 1.22 Å⁻¹.", "The search can still miss a lower structure. In 91 settled defects of a random sample, twelve further random starting structures at each charge that they held lowered the least energy at some Fermi level by over 0.1 eV in 11, in r²SCAN's first supercell. The median of those falls was 0.4 eV (17% of the gap), and the largest 1.9 eV. Counting unstable charges too, 27 of 424 states fell by over 0.1 eV. This record's values include no such further random structures.", "To scale any error here, 0.1 eV is 4.4% of this crystal's gap in HSE06. The tests and other runs of ours that the methods' notes cite mostly used earlier builds of the programs."], "on r²SCAN": ["Aligned by the mean electrostatic potential, HSE06's valence-band top lies 0.27 eV below r²SCAN's, and its conduction-band bottom 0.08 eV above r²SCAN's, whose gap is 1.92 eV with the supercell's settings. Unless it is said below, a deep level stays put while those edges move, so its depth changes by that edge's shift.", "With r²SCAN, VASP also relaxed the states that are stable or nearly so in a larger supercell, of 96 atoms whose images lie 13.9 Å apart, and corrected them likewise. That changed their energies by +0.09 eV at 0. The results include those changes, while the structures are the first cell's. Any other charge takes the change of the nearest one that was repeated. Counting from the valence-band top, the first cell alone gave no level in the gap.", "The defect is neutral at every Fermi level, with no level in the gap. No positive state was found to be stable in the gap (though the crossing (+1/0) lies only 0.32 eV inside the valence band).", "At a charge of 0, it has 4 P at 2.80 Å, where In had 4 P at 2.54 Å.", "These energies put the crystal 14 meV per atom above its competing phases of other formulas, which is within the functional's error, so it is taken as level with them, which narrows the chemical potentials' range or fixes them.", "Where La has a partly filled d or f shell, its levels are less sure, since r²SCAN misplaces such a shell.", "At a charge of +2 and +1, where it isn't stable, the last carriers may be the band's own, which only so small a cell holds near the defect.", "The chemical potentials rest on energies at 0 K in r²SCAN, by our DFT code, of the elements, the host and any competing phases, each relaxed within its symmetry and searched for lower magnetic states in small cells. Those phases were picked from lists of known and predicted crystals by earlier calculations and learned potentials' estimates, so one may have been missed. Unmeasured cells that seem to be only the host with a little of the guest weren't counted.", "The formation energy depends only on the difference between the two chemical potentials, and other pairs may give the same."], "on HSE06": ["Our DFT code then relaxed the perfect cell and three of the defect's structures in HSE06, on the same lattice. The perfect cell's atoms hardly moved. The valence-band top and the gap of 2.27 eV are HSE06's by our DFT code for the crystal's own cell, whose atoms were relaxed likewise, but on a k-mesh and with its symmetry kept. That hardly changed the gap.", "At each structure's end our DFT code searched for a lower electronic state, with the net spin free. The atoms were held in that search, so it can miss a state that is lower only once they have moved. For the states that count it found none more than 0.03 eV lower.", "With r²SCAN, VASP also relaxed the states that are stable or nearly so in a larger supercell, of 96 atoms whose images lie 13.9 Å apart, and corrected them likewise. That changed their energies by +0.09 eV at 0. HSE06 wasn't run in that cell, and its energies at those charges are given the same changes. Any other charge takes the change of the nearest one that was repeated.", "The defect is neutral at every Fermi level, with no level found in the gap. No positive state was found to be stable in the gap (though the crossing (+1/0) lies only 0.24 eV inside the valence band). No negative state was found to be stable in the gap.", "Counting from the valence-band top, the study from r²SCAN's energies, in the same gap, has no level in the gap.", "At a charge of 0, it has 4 P at 2.78 Å, where In had 4 P at 2.54 Å.", "At a charge of +2 it can rearrange, but the best such structure that was found misses being stable by 0.72 eV where it comes nearest: it has 4 P at 2.75 to 2.90 Å, where In had 4 P at 2.54 Å, and lies 0.7 Å off the site.", "The defect's own relaxation in HSE06 gained 0.02 eV at +2, 0.01 eV at +1 and 0.02 eV at 0.", "Where La has a partly filled d or f shell, its levels are less sure, since its starting structures and spins come from semilocal functionals, and a hybrid too can misplace such a shell."], "on DD-RSH-CAM": ["Our DFT code then relaxed the perfect cell and three of the defect's structures in DD-RSH-CAM, on the same lattice. The perfect cell's atoms moved by up to 0.01 Å, which gained 0.00 eV, and the defect's structures were given the same moves beforehand. The valence-band top and the gap of 2.38 eV are DD-RSH-CAM's by our DFT code for the crystal's own cell, whose atoms were relaxed likewise, but on a k-mesh and with its symmetry kept. That hardly changed the gap. DD-RSH-CAM's share of exact exchange falls from 100% at short range to 12% at long range, which is the inverse of the crystal's electronic permittivity, and is half way between at 0.4 Å.", "At each structure's end our DFT code searched for a lower electronic state, with the net spin free. The atoms were held in that search, so it can miss a state that is lower only once they have moved. For the states that count it found none more than 0.03 eV lower.", "With r²SCAN, VASP also relaxed the states that are stable or nearly so in a larger supercell, of 96 atoms whose images lie 13.9 Å apart, and corrected them likewise. That changed their energies by +0.09 eV at 0. DD-RSH-CAM wasn't run in that cell, and its energies at those charges are given the same changes. Any other charge takes the change of the nearest one that was repeated.", "The defect is neutral at every Fermi level, with no level found in the gap. No positive state was found to be stable in the gap (though the crossing (+1/0) lies only 0.13 eV inside the valence band). No negative state was found to be stable in the gap.", "Counting from the valence-band top, the study from r²SCAN's energies, in HSE06's gap of 2.3 eV, has no level in the gap.", "At a charge of 0, it has 4 P at 2.77 Å, where In had 4 P at 2.54 Å.", "At a charge of +2 it can rearrange, but the best such structure that was found misses being stable by 0.49 eV where it comes nearest: it has 4 P at 2.75 to 2.90 Å, where In had 4 P at 2.54 Å, and lies 0.7 Å off the site.", "The defect's own relaxation in DD-RSH-CAM gained 0.02 eV at +2, 0.01 eV at +1 and 0.03 eV at 0.", "Where La has a partly filled d or f shell, its levels are less sure, since its starting structures and spins come from semilocal functionals, and a hybrid too can misplace such a shell."]}, "run_times": ["HSE06 single point, with a search for lower states, in our DFT code (48 atoms): 66 s on 8 vCPUs (AMD EPYC).", "HSE06 relaxation, with a search for lower states, in our DFT code, 4 runs (48 atoms): 31 to 719 s each on 8 vCPUs (AMD EPYC, Intel Xeon).", "HSE06 band edges of the host in our DFT code (4 atoms): 3 s on 16 vCPUs (AMD EPYC).", "HSE06 relaxation of the host's own cell in our DFT code (4 atoms): 10 s on 8 vCPUs (Intel Xeon).", "HSE06 band edges of the host in our DFT code (4 atoms): 5 s on 8 vCPUs (AMD EPYC).", "DD-RSH-CAM single point, with a search for lower states, in our DFT code (48 atoms): 85 s on 8 vCPUs (AMD EPYC).", "DD-RSH-CAM relaxation, with a search for lower states, in our DFT code, 4 runs (48 atoms): 56 to 904 s each on 8 vCPUs (AMD EPYC, Intel Xeon).", "DD-RSH-CAM band edges of the host in our DFT code (4 atoms): 5 s on 16 vCPUs (AMD EPYC).", "DD-RSH-CAM relaxation of the host's own cell in our DFT code (4 atoms): 28 s on 8 vCPUs (Intel Xeon).", "DD-RSH-CAM band edges of the host in our DFT code (4 atoms): 12 s on 8 vCPUs (Intel Xeon).", "HSE06 single point of a reference in our DFT code, 2 runs (1 to 4 atoms): 15 to 62 s each on 8 vCPUs (AMD EPYC).", "r²SCAN single point, with a search for lower states, in our DFT code, 2 runs (48 atoms): 26 to 45 s each on 8 vCPUs (AMD EPYC, Intel Xeon).", "r²SCAN single point of a reference in our DFT code, 2 runs (1 to 4 atoms): 4 to 9 s each on 8 vCPUs (AMD EPYC, Intel Xeon)."]}